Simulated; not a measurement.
{"formula": "TiAuIn", "space_group": "F-43m", "property": "elastic stiffness", "method": {"name": "r²SCAN, from the stresses under strains of about 1% with the atoms relaxed, at 0 K", "program": "dft", "known_error": "In our tests of r²SCAN on semiconductors and insulators without moments, the bulk modulus was typically 6% from the measured one (167 crystals), and the shear modulus 4%, mostly too high (57)."}, "notes": ["The constants are the independent ones, in Voigt's notation.", "The first three moduli are a polycrystal's, as Hill's means of Reuss's and Voigt's bounds, and they give the sound speeds and the Debye temperature. The hydrostatic bulk modulus is a single crystal's, in the limit of zero pressure. The minimum conductivity is Cahill's estimate of what vibrations alone would carry in the same solid fully disordered, at high temperature, and isn't the crystal's.", "An elastically stable crystal can still have unstable vibrations.", "The values leave out spin–orbit coupling.", "The remaining notes are on the crystal's structure and ground state.", "In an intermetallic compound, boride, carbide or silicide of a transition metal, the gap in r²SCAN can be too wide as well as too narrow."], "caution": "The crystal's structure or ground state is in some doubt; see the notes after the results.", "values": {"bulk_modulus_GPa": 118, "shear_modulus_GPa": 47.1, "young_modulus_GPa": 125, "poisson_ratio": 0.32, "elastically_stable": true, "elastic_constants_GPa": {"C11": 164, "C12": 95.2, "C44": 58.2}, "density_g_per_cm3": 9.6, "hydrostatic_bulk_modulus_GPa": 118, "bulk_modulus_bounds_GPa": [118, 118], "shear_modulus_bounds_GPa": [45.5, 48.6], "universal_anisotropy_index": 0.35, "bulk_over_shear_modulus": 2.51, "young_moduli_along_x_y_z_GPa": [93.8, 93.8, 93.8], "linear_compressibilities_along_x_y_z_per_TPa": [2.82, 2.82, 2.82], "longitudinal_sound_speed_km_per_s": 4.34, "transverse_sound_speed_km_per_s": 2.21, "mean_sound_speed_km_per_s": 2.48, "debye_temperature_K": 269, "minimum_lattice_thermal_conductivity_W_per_m_K": 0.65}, "structure": {"cell": {"a": 6.29}, "sites": [["Ti", "4a", 0, 0, 0], ["Au", "4c", 0.25, 0.25, 0.25], ["In", "4b", 0.5, 0.5, 0.5]], "relaxed_in": "r²SCAN", "starting_structure": "a calculated one from the Alexandria database"}, "ground_state": {"method": "r²SCAN", "program": "dft", "energy_above_hull_meV_per_atom": 4, "magnetic_order": "none"}, "notes_on_the_results": {"notes": ["The remaining notes are on the crystal's structure and ground state.", "Learned potentials relaxed some other structures of this formula and put them higher, and DFT didn't calculate them, so one may still be lower."]}, "run_times": {"this_property": ["r²SCAN relaxation in a fixed cell for the elastic constants, 2 runs (3 atoms, 9×9×9 k-mesh, 3 steps): 16 s each on 4 vCPUs (AMD EPYC)."]}}